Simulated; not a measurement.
{"formula": "W2RuB2", "space_group": "P4/mnc", "property": "optical response and colour of a metal", "method": {"name": "r²SCAN", "program": "dft", "known_error": "In our tests on 21 metals, its reflectance near 633 nm missed the measured one by 4 percentage points in the median, but by 19 to 28 in copper, TiN and AuAl₂, and in an earlier test by 38 in VN."}, "notes": ["The spectrum is that of independent particles, without local fields or spin–orbit coupling. The free electrons' damping isn't calculated, but taken as 0.1 eV. The transitions between bands are smeared by 0.1 eV, and their lifetimes, which would smooth peaks and dips, are left out.", "A reflectance is a flat surface's at normal incidence, and the colour is that of its mirror reflection in daylight. They and ε are means over polarisations. The film is free-standing and has that mean ε, and the sunlight is AM1.5G. The sphere is far smaller than the wavelength, and a value for a range is a mean over photon energy.", "The lowest plasmon is taken as the first energy at which ε₁ rises through zero with an ε₂ under 2, or under 5 if that zero is sharp."], "caution": "The crystal's structure or ground state is in some doubt; see the notes after the results.", "structure": {"cell": {"a": 5.864, "c": 6.427}, "sites": [["W", "8h", 0.1572, 0.3081, 0], ["Ru", "4e", 0, 0, 0.2895], ["B", "8g", 0.1128, 0.6128, 0.25]], "relaxed_in": "r²SCAN", "starting_structure": "a calculated one from the Open Quantum Materials Database"}, "values": {"unscreened_plasma_energy_of_free_electrons_eV": 2.46, "least_unscreened_plasma_energy_over_polarisations_eV": 2.19, "polarisation_of_plasmon_and_onset": "along c", "lowest_plasmon_eV": null, "interband_onset_eV": null, "reflectance_percent": {"450 nm": 54, "550 nm": 61, "633 nm": 66, "650 nm": 66}, "permittivity_at_633_nm": {"ε1": -6.4, "ε2": 39}, "interband_ε2": {"0.5 eV": 78, "0.75 eV": 53, "1 eV": 60, "1.25 eV": 60, "1.5 eV": 51, "2 eV": 36, "3 eV": 20, "5 eV": 16}, "plasmonic_quality_−ε1/ε2_at_633_nm": 0.17, "colour_CIELAB": {"L*": 83, "a*": 1, "b*": 6, "C*": 6}, "sunlight_absorbed_by_an_opaque_piece_percent": 37, "daylight_through_a_10_nm_film_percent": 15, "width_of_hyperbolic_range_eV": 0.0, "absorption_of_a_small_sphere_in_water_um2_per_um3": {"400 to 700 nm": 11, "700 to 1350 nm": 2.4}, "mean_interband_ε2_from_800_to_2500_nm": 58}, "ground_state": {"method": "r²SCAN", "program": "dft", "energy_above_hull_meV_per_atom": 5, "magnetic_order": "none"}, "notes_on_the_results": {"notes": ["The free electrons' plasma energy is 2.46 eV (2.2 across c and 2.9 along c). The plasmon is given for light polarised along c, where the crystal conducts best. That polarisation's ε₁ first rises through zero at 0.33 eV, but with an ε₂ of 108 that is too damped to count as a plasmon. That polarisation has no plasmon up to 24 eV.", "For light polarised along c, the ε₂ of the transitions between bands is already over 1 at 0.3 eV, the lowest energy that is looked at, so no onset is given.", "At 633 nm, depending on the polarisation, it reflects 65% across c and 69% along c, a contrast of 4 points.", "The absorption of a small sphere of it in water has no strong, clear peak between 0.5 and 5 eV, but rises to 33 μm² per μm³ by 5 eV. The sphere's plasmon needs ε₁ near −3.5 and a small ε₂.", "From 3.85 eV to 5.33 eV, ε₁ is negative for one polarisation and positive for another, and that is the widest of several such stretches. But to count as hyperbolic it has to be larger in size than ε₂ in both, and no such range is 0.05 eV wide. Within that stretch it comes nearest at 4.11 eV, where ε is −2.2 + 17i across c and 1.8 + 14i along c.", "The remaining notes are on the crystal's structure and ground state.", "The crystal lies 5 meV per atom above another structure of this formula, one built by analogy with a form of Mo₂RuB₂, in space group Pnnm."]}, "run_times": {"this_property": ["r²SCAN single point with independent-particle optics (20 atoms, 288 k-points, 144-point k-mesh for the optics, 234 bands, k·p interpolation between the k-points): 4.3 min on 4 vCPUs (Intel Xeon)."]}}